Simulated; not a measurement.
{"formula": "La6Mg5Sn", "space_group": "Cmmm", "property": "plasma frequency and Fermi velocity", "method": {"name": "r²SCAN", "program": "The DFT code and BoltzTraP2 26.3.1", "known_error": "In our tests on 28 metals, its plasma frequencies missed the measured ones by 13% in the median and were mostly too high, most of all in the magnets Fe and FeSn, at 1.7 and 2.6 times the measured."}, "notes": ["BoltzTraP2 interpolated the bands from 672 irreducible k-points. The sums over the Fermi surface are at 300 K, without spin–orbit coupling. The plasma frequency is Drude's, unscreened. All electrons are taken to have one mean free path λ, which isn't calculated. Correlations that make electrons heavier are left out."], "structure": {"cell": {"a": 5.627, "b": 16.923, "c": 7.9}, "sites": [["La", "4k", 0, 0, 0.2563], ["La", "8n", 0, 0.3355, 0.2489], ["Mg", "2b", 0.5, 0, 0], ["Mg", "4i", 0, 0.1661, 0], ["Mg", "4j", 0, 0.1742, 0.5], ["Sn", "2c", 0.5, 0, 0.5]], "relaxed_in": "r²SCAN", "starting_structure": "a calculated one from the Alexandria database"}, "values": {"plasma_frequency_eV": 2.18, "rms_fermi_velocity_1e5_m_per_s": 2.41, "resistivity_times_mean_free_path_1e-16_ohm_m2": 26.7, "lowest_plasma_frequency_eV": 1.87, "highest_plasma_frequency_eV": 2.35, "resistivity_times_mean_free_path_along_best_axis_1e-16_ohm_m2": 23.2, "resistivity_times_mean_free_path_along_worst_axis_1e-16_ohm_m2": 32.7}, "ground_state": {"method": "r²SCAN", "program": "dft", "energy_above_hull_meV_per_atom": 27, "magnetic_order": "none"}, "notes_on_the_results": {"notes": ["The plasma frequency is 2.35 eV along a, 2.30 along c and 1.87 along b, with a root mean square of 2.18. On their own k-mesh, these sums have 0.98 states per eV and atom at the Fermi level.", "The resistivity times λ is 23.2 × 10⁻¹⁶ Ω m² along a, 26.0 along c and 32.7 along b, with a harmonic mean of 26.7."]}, "run_times": {"this_property": ["r²SCAN single point with band energies, 7 runs (12 atoms, 144 k-points): from 12 s (bands at 45 k-points) to 38 s (bands at 672 k-points) on 16 vCPUs (AMD EPYC), summing to 3.0 min.", "BoltzTraP2, band interpolation and Boltzmann transport, 4 runs (12 atoms, 9 bands): from 3 s (45 irreducible k-points) to 5 s (672 irreducible k-points) on 4 vCPUs (Intel Xeon), summing to 14 s.", "Together these used 48 vCPU-minutes."]}}